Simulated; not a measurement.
{"formula": "ScSe2", "space_group": "C2/m", "property": "point defect", "of": {"defect": "Se vacancy", "site": ["Se", "4i", 0.459, 0, 0.7884]}, "method": {"name": "HSE06 supercell at one k-point, with the atoms held where r²SCAN left them after a search in PBEsol, and corrected for its size", "program": "VASP 6.6.1, with our DFT code for the band gap and the permittivities, and pydefect 0.10.1 for the correction", "known_error": "Seven anion vacancies' levels were 0.5 eV from measured ones on average."}, "notes": ["VASP then ran HSE06 on one of the defect's structures and on the perfect cell, with the atoms held. Those are the states that were stable in r²SCAN or might become so, and the hybrid hasn't tested any other charge. The valence-band top is the perfect cell's highest level, moved by r²SCAN's step from its k-point to the true top, and the gap of 0.9 eV is HSE06's by our DFT code.", "Only the nearest neighbours are listed, so longer bonds may be left out."], "caution": "The crystal's structure or ground state is in some doubt; see the notes after the results.", "values": {"host_band_gap_eV": 0.9, "stable_charges": [0], "transition_levels": []}, "structure": {"cell": {"a": 14.258, "b": 3.891, "c": 5.368, "beta": 99.61}, "sites": [["Sc", "4i", 0.1761, 0, 0.2168], ["Se", "4i", 0.1872, 0, 0.7228], ["Se", "4i", 0.459, 0, 0.7884]], "relaxed_in": "r²SCAN", "starting_structure": "a calculated one from the Alexandria database"}, "ground_state": {"method": "r²SCAN", "program": "our DFT code", "energy_above_hull_meV_per_atom": 58, "magnetic_order": "none"}, "notes_on_the_results": {"notes": ["Charges from +2 to −2 were calculated, in a supercell of 48 atoms whose images lie 9.5 Å apart. There, at one mean-value k-point, away from Γ, VASP relaxed 15 defect structures with PBEsol, and then, with r²SCAN, the best at each charge that the defect held. A relaxation stops, often at its first step in the second functional, once it is predicted to gain under 4 meV more in the first or 8 meV in the second, and that gain is counted. One that runs out of steps may have up to 50 meV left. The size correction (after Kumagai and Oba) uses a static permittivity of 12 to 24 by axis. Of two sites it is on the one that is lowest at a charge of 0, by 1.99 eV in PBEsol. Its other charges were started only there, and on another site its levels may differ.", "The defect is neutral at every Fermi level, with no level found in the gap. No positive state was found to be stable in the gap. No negative state was found to be stable in the gap.", "Counting from the valence-band top, the study from r²SCAN's energies, in the same gap, has no level in the gap.", "At a charge of 0, one Se atom nearby moves 1.2 Å, to lie between two empty sites, and then has 4 Sc at 2.88 to 2.95 Å.", "The remaining notes are on the crystal's structure and ground state.", "In r²SCAN, a gap as narrow as this crystal's is often half the real one, or less."]}, "run_times": {"this_property": ["Our DFT code, r²SCAN single point (6 atoms, 72 k-points): 6 s on 4 vCPUs (AMD EPYC).", "Our DFT code, HSE06 single point with band energies (6 atoms, 135 k-points, bands at 6 k-points): 2.0 min on 16 vCPUs (AMD EPYC).", "Our DFT code, r²SCAN single point with band energies (6 atoms, 144 k-points, bands at 4 k-points): 7 s on 4 vCPUs (AMD EPYC).", "Our DFT code, r²SCAN DFPT Γ-point phonons, permittivity and Born charges with their ground state (6 atoms, 162 k-points, further k-points of its own for the field's response): 33 s on 16 vCPUs (AMD EPYC).", "pydefect, finite-size charge corrections, 12 runs: 2 to 3 s each on 4 vCPUs, summing to 28 s.", "Its runs, timed or not, include those on the perfect crystal, and the semilocal search for the defect's structures."]}}